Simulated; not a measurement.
{"fragment": "Ti(C6H6)2", "formula": "TiC12H12", "abbreviations": {"C6H6": "benzene, C6H6"}, "face": "Ti₅Si₃(0001)", "about": "Part of a network of reactions for the thermal atomic layer deposition of Ti5Si3 on itself. The slab was cut from the crystal at rev-vdW-DF2's lattice (a = 7.444, c = 5.105 Å), and is 7.7 Å thick, with its lowest 53% of atoms held and Si and Ti outermost. In rev-vdW-DF2 it had the lowest surface energy of 13 endings of 3 low-index faces that aren't polar, each in its smallest cell, at chemical potentials midway between those of the film's equilibria with its two neighbouring solids. It's a magnet in rev-vdW-DF2, with up to 0.3 μB on an atom, and the learned potentials that proposed its structures take no spin. In rev-vdW-DF2's tests of this slab with Cl, CO and an adatom, a finer k-mesh than the energies' moved an energy of adsorption by up to 0.005 eV (0.2%), and more held layers by 0.08 eV (3.8%), where the percentages are of those energies' mean size. The moments lie in the slab's held underside, and the calculated crystal has none. They vary by a few μB a cell with the method and the k-mesh, at little cost in energy. r²SCAN+rVV10 would make the clean slab a stronger magnet, and 10 meV an atom lower than without spin, but that state isn't used.", "method": "Plane-wave PAW DFT. rev-vdW-DF2 made the structures and vibrations, from starts that learned potentials proposed, and r²SCAN+rVV10, optB88-vdW and RPBE are single points on those structures. optB88-vdW is close kin to rev-vdW-DF2, so their agreement shows little, and RPBE has no dispersion, so it binds large fragments too weakly. A star marks what is adsorbed. Each fragment is alone in its cell on a clean face, where a film that grows is crowded and rough. Energies are electronic, with no zero-point energy unless they say so. The slab is Ti54Si36, with its lowest 48 atoms held, in a cell of 1.44 nm² by 27.5 Å, with a dipole correction. Its k-mesh is 2×2 shifted for structures and 2×2 shifted for energies, which are extrapolated from a Gaussian smearing of 0.2 eV. Each energy had a search for lower electronic states. rev-vdW-DF2's also tested for a magnet, and the other methods have spin only where it found one. Free molecules and solids were relaxed in rev-vdW-DF2 too, in cells and meshes of their own, and each method has one cutoff for them and the slab. Atoms count as bonded within 1.22 times the sum of their covalent radii plus 0.1 Å, and hollows of different stacking aren't told apart. Wavenumbers are with the slab held still, so by the reduced mass the stretch of a bond to one of its atoms is too low, by up to about half where that atom is much the lighter.", "search": "The learned potential PET-MAD relaxed 112 starts, which were made by bringing the free molecule down onto the face, and as that could put its centre on the slab, 72 more that were docked. It then tried 96 changes to the lowest. Another learned potential relaxed 144 more starts. DFT relaxed 4 of the proposed structures.", "known_errors": ["Against 9 binding energies of H, O and small molecules on Ru, Rh and Ir, derived from measurements, the mean absolute error was 0.33 eV (29% of the mean size) in rev-vdW-DF2, 0.49 (43%) in r²SCAN+rVV10, 0.33 (29%) in optB88-vdW and 0.29 (25%) in RPBE. In rev-vdW-DF2, all of them were too strong. RPBE's error is mostly that of NH₃ and two alkanes, which it binds too weakly or not at all. In rev-vdW-DF2, 7 differences between them of over 0.2 eV (0.61 on average) were 25% off, and 100% had the right sign. So rev-vdW-DF2 missed our pass mark (0.2 eV and 25%, with differences under 50% off and 85% right in sign). Trends between faces are barely tested. No measured case had a halogen, a precursor or a large ligand, or was on Mo or a compound.", "In all 26 whole reactions that were checked against tabulated enthalpies (of metal halides, carbonyls and RuO₄), all four methods put the way from the gaseous precursor to the film too far uphill, by a mean 1.6 to 1.9 eV a molecule (47% to 57% of the mean size). Their spread doesn't show this error, and how it's shared among the steps is unknown.", "A random 75 early fragments were searched again, about three times as hard and from another seed. In rev-vdW-DF2 that found a state over 0.1 eV lower (3% of a mean formation energy) in 6 of them, by at most 0.8 eV. The larger ones among them had had about 50 to 65 starts on PET-MAD, where later ones have 112."], "first_starts_that_became_something_else_on_PET-MAD": {"Ti(cyclo[CCHCHCHCHCH])(C6H6)* + H*": 4, "TiH(cyclo[CCHCHCHCHCH])(C6H6)*": 3}, "adsorption_energy_eV": {"reaction": "Ti(C6H6)2(g) → Ti(C6H6)2*", "rev-vdW-DF2": -2.57, "r²SCAN+rVV10": -2.69, "optB88-vdW": -2.52, "RPBE": -0.5, "range": "2.19 eV, 106% of their mean size (0.17 eV without RPBE)", "signs": "agree"}, "formation_energy_eV": {"reaction": "Ti(solid) + 12 CH4(g) → Ti(C6H6)2* + 18 H2(g)", "rev-vdW-DF2": 10.03, "r²SCAN+rVV10": 11.62, "optB88-vdW": 10.0, "RPBE": 13.94, "range": "3.94 eV, 35% of their mean size (1.62 eV without RPBE)", "signs": "agree"}, "desorption": {"about": "Whole, by detailed balance with an ideal gas, assuming that every collision sticks with no barrier, on 15 sites a nm². It may react sooner. The adsorbate's atoms vibrate harmonically on a rigid slab, with imaginary modes and those under 50 cm⁻¹ raised to that, which understates the entropy of what is loosely bound.", "°C": [200, 300, 400], "rev-vdW-DF2_zero_point_change_on_adsorbing_eV": -0.03, "free_energy_of_adsorption_at_10_Pa_eV": {"rev-vdW-DF2": [-1.15, -0.85, -0.55], "r²SCAN+rVV10": [-1.27, -0.97, -0.67], "optB88-vdW": [-1.09, -0.79, -0.49]}, "log10_rate_constant_per_s": {"rev-vdW-DF2": [-8.5, -3.7, -0.4], "r²SCAN+rVV10": [-9.8, -4.8, -1.3], "optB88-vdW": [-7.9, -3.3, 0.0], "range": [1.9, 1.5, 1.3]}, "unbound_at_this_structure_or_too_weakly_bound_for_a_rate_in": ["RPBE"]}, "in_rev-vdW-DF2": {"bonded": "Ti to 1 Si; H to 1 Ti (×4); C to 1 Ti (×2); C to 3 Ti", "bonds_to_the_slab_Å": {"Ti1–Si(s)": [2.78], "H13–Ti(s)": [2.07], "C16–Ti(s)": [2.18], "H17–Ti(s)": [2.0], "C18–Ti(s)": [2.31, 2.38, 2.38], "H19–Ti(s)": [2.0], "C20–Ti(s)": [2.18], "H21–Ti(s)": [2.0]}, "own_bonds_Å": {"Ti1–C2": 2.43, "Ti1–C4": 2.38, "C2–C4": 1.41, "Ti1–C6": 2.4, "C4–C6": 1.42, "Ti1–C8": 2.38, "C6–C8": 1.42, "Ti1–C10": 2.43, "C8–C10": 1.41, "Ti1–C12": 2.46, "C2–C12": 1.41, "C10–C12": 1.41, "Ti1–C14": 2.28, "Ti1–C16": 2.32, "C14–C16": 1.43, "C16–C18": 1.52, "C18–H19": 1.15, "Ti1–C20": 2.32, "C18–C20": 1.52, "Ti1–C22": 2.28, "C20–C22": 1.43, "Ti1–C24": 2.34, "C14–C24": 1.41, "C22–C24": 1.41}, "bader_charge_e": -0.6, "bader_charges_e": {"Ti1": 1.4, "C2": -0.1, "C4": -0.11, "C6": -0.09, "C8": -0.11, "C10": -0.1, "C12": -0.13, "C14": -0.14, "C16": -0.4, "C18": -0.46, "C20": -0.4, "C22": -0.14, "C24": -0.1}, "work_function_eV": {"clean": 4.54, "with_it": 3.24}, "d_band_centre_of_the_bonded_atoms_when_clean_eV": 0.95, "moment_of_the_cell_μB": {"clean": 1.9, "with_it": 2.84}, "largest_move_of_a_slab_atom_Å": 0.23, "wavenumbers_cm-1": "51 70 74 97 107 156 183 219 239 265 279 280 331 348 370 386 415 425 491 558 576 577 587 600 626 733 739 751 793 811 820 843 858 893 897 906 910 927 934 949 975 991 1016 1053 1059 1072 1086 1128 1133 1176 1179 1244 1289 1336 1362 1365 1388 1417 1421 1450 1458 1480 1492 2382 2592 2602 2849 3079 3081 3082 3084 3101 3105 3116 3128", "poses_and_their_eV_above_it_on_the_structures_mesh": [["Ti to 1 Si; H to 1 Ti (×4); C to 1 Ti (×2); C to 3 Ti", 0.0], ["Ti to 1 Si and 1 Ti; H to 1 Ti (×4); C to 1 Ti (×2); C to 3 Ti", 0.0], ["C to 1 Ti (×2); C to 3 Ti; H to 1 Ti", 0.4]], "structure_Å": "Ti1 0.00 0.00 2.69; C2 1.24 2.05 3.07; H3 2.17 2.34 2.58; C4 1.24 1.30 4.25; H5 2.18 1.00 4.71; C6 0.01 0.98 4.88; H7 0.01 0.44 5.82; C8 -1.22 1.31 4.26; H9 -2.16 1.01 4.73; C10 -1.23 2.06 3.07; H11 -2.16 2.36 2.59; C12 0.01 2.46 2.51; H13 0.01 3.30 1.80; C14 1.21 -1.74 3.52; H15 2.17 -1.64 4.04; C16 1.20 -1.90 2.10; H17 2.22 -2.20 1.72; C18 0.00 -2.55 1.44; H19 0.00 -3.68 1.67; C20 -1.21 -1.89 2.10; H21 -2.23 -2.19 1.72; C22 -1.22 -1.74 3.52; H23 -2.17 -1.63 4.04; C24 0.00 -1.76 4.23; H25 0.00 -1.69 5.31; Si(s) 0.00 0.59 -0.03; Ti(s) 0.00 3.27 -0.28; Ti(s) 1.53 -1.45 -0.01; Ti(s) 0.00 -4.09 -0.29; Ti(s) -1.54 -1.45 -0.01"}, "notes_on_the_results": {"doubts": ["It has no spin in r²SCAN+rVV10, which would make the slab a stronger magnet. Its energy includes rev-vdW-DF2's change with spin less the clean slab's, of -0.09 eV."]}, "run_times": ["a search for a fragment's poses with the learned potential PET-MAD (115 atoms): 3,342 s on 16 vCPUs (Intel Xeon).", "relaxations with a learned potential, and not DFT (115 atoms): 32 s on one shared H100.", "rev-vdW-DF2 relaxation of a slab, 5 runs (90 to 115 atoms): 550 to 2,144 s each on 16 vCPUs (AMD EPYC, Intel Xeon).", "rev-vdW-DF2 single point on a slab, with a search for lower electronic states, 5 runs (90 to 115 atoms): 37 to 2,031 s each on 16 vCPUs (AMD EPYC, Intel Xeon).", "r²SCAN+rVV10 single point on a slab, with a search for lower electronic states, 2 runs (90 to 115 atoms): 130 to 142 s each on 16 vCPUs (AMD EPYC).", "optB88-vdW single point on a slab, with a search for lower electronic states, 2 runs (90 to 115 atoms): 834 to 912 s each on 16 vCPUs (AMD EPYC).", "RPBE single point on a slab, with a search for lower electronic states, 2 runs (90 to 115 atoms): 692 to 937 s each on 16 vCPUs (AMD EPYC, Intel Xeon).", "rev-vdW-DF2 force constants of an adsorbate by finite differences in the DFT code, 5 runs (115 atoms): 1,495 to 3,752 s each on 16 vCPUs (AMD EPYC, Intel Xeon)."]}